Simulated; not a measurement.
{"formula": "Sr2CoMoO6", "space_group": "Fm-3m", "property": "band gap and magnetic moments under pressure", "method": {"name": "r²SCAN+U (U = 2.3 eV on Co and 2.7 eV on Mo), from cells of slightly less and more volume with the shape and atoms relaxed, at 0 K", "program": "dft", "known_error": "In our tests of r²SCAN on nine mostly stiff crystals without moments, the gap's dE/d ln V was on average 1.0 eV from the measured one and its dE/dP 7 meV per GPa, though a soft crystal's error per GPa can be many times that, and those tests say nothing of a magnet's slopes."}, "notes": ["The remaining notes are on the crystal's structure and ground state.", "In our tests on oxides, the gap in r²SCAN with a U missed measured ones by 0.5 eV on average, and was about as often too wide as too narrow.", "r²SCAN+U can choose the wrong magnetic order, or give one to a crystal that really has none."], "caution": "Some of these results are doubtful; see the notes after them.", "values": {"gap_slope_with_pressure_meV_per_GPa": null, "gap_slope_with_log_volume_eV": null, "least_direct_gap_slope_with_log_volume_eV": null, "log_moment_slope_with_log_volume": null, "hydrostatic_bulk_modulus_GPa": null}, "structure": {"cell": {"a": 7.918}, "sites": [["Sr", "8c", 0.25, 0.25, 0.25], ["Co", "4a", 0, 0, 0], ["Mo", "4b", 0.5, 0.5, 0.5], ["O", "24e", 0.259, 0, 0]], "relaxed_in": "r²SCAN+U (U = 2.3 eV on Co and 2.7 eV on Mo)", "starting_structure": "a calculated one from the Materials Project"}, "ground_state": {"method": "r²SCAN+U", "program": "dft", "energy_above_hull_meV_per_atom": 9, "band_gap_eV": 1.71, "magnetic_order": "antiferromagnetic"}, "notes_on_the_results": {"notes": ["Under pressure the cell's shape doesn't follow smoothly, so the numbers that follow may be far off, and don't count as results. With 2% less and more volume (steps of 0.02 in ln V), and the shape and atoms relaxed, in the same magnetic order, the pressure changes by +2.58 and −3.38 GPa, which is a bulk modulus of 149 GPa. The r²SCAN+U gap changes by +138 meV when squeezed and by +224 meV when stretched. Those make no single slope. The squeezed side alone gives a dE/d ln V of −6.90 eV and the stretched side 11.20, and neither counts as a result. The least direct gap changes by +49 meV when squeezed and by +86 meV when stretched. Those make no single slope. The squeezed side alone gives a dE/d ln V of −2.44 eV and the stretched side 4.32, and neither counts as a result. The integral of the spin density's size, which is 0.30 μB per atom, changes by −0.23% when squeezed and by −0.48% when stretched. Those make no single slope, as where the spin state changes. The squeezed side alone gives a d ln m/d ln V of 0.11 and the stretched side −0.24, and neither counts as a result.", "A small strain leads to a lower energy, so the structure may be unstable, and these results are for it with its symmetry kept.", "The remaining notes are on the crystal's structure and ground state.", "The crystal lies 9 meV per atom above another structure of this formula, one from the Materials Project in space group I4/m."]}, "run_times": {"this_property": ["r²SCAN+U relaxation in a fixed cell, 8 runs (20 atoms, 192 k-points, spin-polarised): from 2.2 min (6 steps) to 8.2 min (19 steps) on 16 vCPUs (AMD EPYC), summing to 36 min.", "r²SCAN+U relaxation in a fixed cell (20 atoms, 192 k-points, spin-polarised, 6 steps): 10 min on 32 vCPUs (Intel Xeon).", "r²SCAN+U relaxation in a fixed cell, with its SCF unconverged (20 atoms, 192 k-points, spin-polarised): 1.9 min on 16 vCPUs (AMD EPYC).", "r²SCAN+U single point with band energies, 3 runs (20 atoms, 192 k-points, spin-polarised): from 28 s (bands at 51 k-points) to 84 s (bands at 59 k-points) on 16 vCPUs (AMD EPYC), summing to 2.5 min.", "Together these used 16 vCPU-hours."]}}